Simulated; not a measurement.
{"formula": "La2RuIr3Si4", "space_group": "P-4m2", "property": "Mössbauer parameters", "of": {"nucleus": "99Ru"}, "method": {"name": "r²SCAN", "program": "dft", "known_error": "In our tests its isomer shifts missed 11 measured ones by 0.06 mm/s on average, of a range of 1.9."}, "notes": ["The parameters are for atoms at rest. Velocities are for the γ ray of 89.4 keV. The coupling is eQVzz, for the excited level's tabulated quadrupole moment Q of +231 mb (Stone, IAEA, INDC(NDS)-0833, 2021).", "The isomer shift is against Ru metal, from the density at the nucleus by a straight line that is fitted to the measured shifts of 11 sites. Four of those are complex ions, which we calculated in salts of our own choice. We haven't compared this nucleus's calculated couplings with measured ones.", "Spin–orbit coupling is left out, which can move the gradients at and beside Ir. In our tests it moved some heavy elements' by next to nothing, and Bi's in Bi₂Se₃ by over half."], "values": {"sites": {"Ru": {"isomer_shift_mm_per_s": -0.32, "quadrupole_coupling_mm_per_s": 0.57, "Vzz_1e21_V_per_m2": 7.33, "asymmetry": 0, "Vzz_axis": "along c"}}}, "structure": {"cell": {"a": 4.241, "c": 9.792}, "sites": [["La", "2g", 0, 0.5, 0.2523], ["Ru", "1a", 0, 0, 0], ["Ir", "1b", 0.5, 0.5, 0], ["Ir", "2g", 0, 0.5, 0.6256], ["Si", "1c", 0.5, 0.5, 0.5], ["Si", "1d", 0, 0, 0.5], ["Si", "2g", 0, 0.5, 0.8789]], "relaxed_in": "r²SCAN", "starting_structure": "a calculated one from the Alexandria database"}, "ground_state": {"method": "r²SCAN", "program": "dft", "energy_above_hull_meV_per_atom": 37, "magnetic_order": "none"}, "notes_on_the_results": {"notes": ["By Löwdin's projections, Ru's d orbitals hold 7.54 electrons, and dxy + dx²−y² − (dxz + dyz)/2 − dz² is −0.31, with z along the axis of Vzz. These counts move charge from anions to cations, so they compare only between sites with like neighbours, and to about 0.03 electron. A positive imbalance makes Vzz more positive, but uneven p orbitals, which aren't counted, often outweigh it.", "The remaining notes are on the crystal's structure and ground state.", "Another structure of this formula, one built by analogy with a form of Nd₂RuRh₃Si₄, in space group P-4m2 too but with its atoms arranged differently, lies 37 meV per atom below the crystal."]}, "run_times": {"this_property": ["r²SCAN single point with electric field gradients, 2 runs (10 atoms): 15 s (1,152 k-points) and 32 s (2,250 k-points) on 16 vCPUs.", "r²SCAN single point (10 atoms, 486 k-points): 44 s on 4 vCPUs (Intel Xeon).", "Together these used 15 vCPU-minutes."]}}